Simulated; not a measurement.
{"formula": "Sr3HfV2O9", "space_group": "C2", "property": "band gap and magnetic moments under pressure", "method": {"name": "r²SCAN+U (U = 1 eV on V), from cells of slightly less and more volume with the shape and atoms relaxed, at 0 K", "program": "dft", "known_error": "In our tests of r²SCAN on nine mostly stiff crystals without moments, the gap's dE/d ln V was on average 1.0 eV from the measured one and its dE/dP 7 meV per GPa, though a soft crystal's error per GPa can be many times that, and those tests say nothing of a magnet's slopes."}, "notes": ["The slopes leave out spin–orbit coupling, which can change them.", "The remaining notes are on the crystal's structure and ground state.", "r²SCAN+U can choose the wrong magnetic order, or give one to a crystal that really has none.", "A U can give moments to a compound with one d electron that really has none, as it does the metal SrVO₃, and VO₂, whose ions really pair.", "With a U, an order of the d orbitals can distort a crystal far more than it really does."], "caution": "Some of these results are doubtful; see the notes after them.", "values": {"gap_slope_with_pressure_meV_per_GPa": null, "gap_slope_with_log_volume_eV": null, "least_direct_gap_slope_with_log_volume_eV": null, "log_moment_slope_with_log_volume": 0.68, "hydrostatic_bulk_modulus_GPa": 167}, "structure": {"cell": {"a": 9.714, "b": 5.549, "c": 6.838, "beta": 90.98}, "sites": [["Sr", "2a", 0, 0, 0], ["Sr", "4c", 0.1658, 0.5008, 0.3278], ["Hf", "2b", 0, 0.0014, 0.5], ["V", "4c", 0.1664, 0.5032, 0.8401], ["O", "2a", 0, 0.4882, 0], ["O", "4c", 0.0863, 0.7483, 0.6791], ["O", "4c", 0.0892, 0.2658, 0.6732], ["O", "4c", 0.1697, 0.0034, 0.3262], ["O", "4c", 0.2499, 0.718, 0.0044]], "relaxed_in": "r²SCAN+U (U = 1 eV on V)", "starting_structure": "a calculated one from the Alexandria database"}, "ground_state": {"method": "r²SCAN+U", "program": "dft", "energy_above_hull_meV_per_atom": 19, "band_gap_eV": 0.75, "band_gap_with_spin_orbit_eV": 0.75, "magnetic_order": "antiferromagnetic"}, "notes_on_the_results": {"notes": ["With 2% less and more volume (steps of 0.02 in ln V), and the shape and atoms relaxed, in the same magnetic order, the pressure changes by +3.54 and −3.14 GPa, which is a bulk modulus of 167 GPa. Each 1% of volume changes a by 0.34%, b by 0.33% and c by 0.33%, and the angles too.", "The r²SCAN+U gap changes by −92 meV when squeezed and by +105 meV when stretched. Those make no single slope. The squeezed side alone gives a dE/d ln V of 4.59 eV and the stretched side 5.26, and neither counts as a result.", "The least direct gap changes by −85 meV when squeezed and by +99 meV when stretched. Those make no single slope. The squeezed side alone gives a dE/d ln V of 4.27 eV and the stretched side 4.94, and neither counts as a result.", "The integral of the spin density's size, which is 0.16 μB per atom, changes by −1.37% when squeezed and by +1.35% when stretched, so d ln m/d ln V is 0.68.", "The remaining notes are on the crystal's structure and ground state.", "The crystal's relaxation began in space group P-3m1 with 15 atoms in the primitive cell, and didn't keep that symmetry."]}, "run_times": {"this_property": ["r²SCAN+U relaxation in a fixed cell, 7 runs (30 atoms, 120 k-points, spin-polarised): from 85 s (1 step) to 4.8 min (7 steps) on 16 vCPUs (AMD EPYC), summing to 28 min.", "r²SCAN+U single point with band energies, 3 runs (30 atoms, 120 k-points, spin-polarised): from 78 s (bands at 34 k-points) to 1.7 min (bands at 56 k-points) on 16 vCPUs (AMD EPYC), summing to 4.4 min.", "Together these used 8.5 vCPU-hours."]}}